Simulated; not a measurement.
{"formula": "Sc5O7", "space_group": "C2/m", "property": "optical response and colour of a metal", "method": {"name": "r²SCAN", "program": "dft", "known_error": "In our tests on 21 metals, its reflectance near 633 nm missed the measured one by 4 percentage points in the median, but by 19 to 28 in copper, TiN and AuAl₂, and in an earlier test by 38 in VN."}, "notes": ["The spectrum is that of independent particles, without local fields or spin–orbit coupling. The free electrons' damping isn't calculated, but taken as 0.1 eV. The transitions between bands are smeared by 0.1 eV, and their lifetimes, which would smooth peaks and dips, are left out.", "A reflectance is a flat surface's at normal incidence, and the colour is that of its mirror reflection in daylight. They and ε are means over polarisations. The film is free-standing and has that mean ε, and the sunlight is AM1.5G. The sphere is far smaller than the wavelength, and a value for a range is a mean over photon energy. The dip is the lowest clear local minimum from 390 to 750 nm, and its place is only rough.", "The lowest plasmon is taken as the first energy at which ε₁ rises through zero with an ε₂ under 2, or under 5 if that zero is sharp. The strongest peak of energy loss can lie far higher."], "structure": {"cell": {"a": 10.108, "b": 3, "c": 8.972, "beta": 105.46}, "sites": [["Sc", "2a", 0, 0, 0], ["Sc", "4i", 0.109, 0, 0.4169], ["Sc", "4i", 0.3025, 0, 0.189], ["O", "2d", 0, 0.5, 0.5], ["O", "4i", 0.0447, 0, 0.7872], ["O", "4i", 0.2604, 0, 0.6422], ["O", "4i", 0.3428, 0, 0.9473]], "relaxed_in": "r²SCAN", "starting_structure": "a calculated one from the Alexandria database"}, "values": {"unscreened_plasma_energy_of_free_electrons_eV": 2.48, "least_unscreened_plasma_energy_over_polarisations_eV": 1.33, "polarisation_of_plasmon_and_onset": "in the direction in which the crystal conducts best", "lowest_plasmon_eV": 1.56, "interband_onset_eV": null, "width_of_clear_window_above_plasmon_eV": 0.0, "reflectance_percent": {"450 nm": 8, "550 nm": 6, "633 nm": 8, "650 nm": 11}, "permittivity_at_633_nm": {"ε1": 1.5, "ε2": 0.95}, "dip_in_reflectance": {"wavelength_nm": 580, "reflectance_percent": 5}, "interband_ε2": {"0.5 eV": 5.9, "0.75 eV": 3.8, "1 eV": 5.3, "1.25 eV": 3.8, "1.5 eV": 2.4, "2 eV": 0.79, "3 eV": 0.24, "5 eV": 0.7}, "colour_CIELAB": {"L*": 30, "a*": 6, "b*": -8, "C*": 10}, "sunlight_absorbed_by_an_opaque_piece_percent": 75, "daylight_through_a_10_nm_film_percent": 93, "width_of_hyperbolic_range_eV": 0.26, "absorption_of_a_small_sphere_in_water_um2_per_um3": {"400 to 700 nm": 5.2, "700 to 1350 nm": 19}, "mean_interband_ε2_from_800_to_2500_nm": 4.3}, "ground_state": {"method": "r²SCAN", "program": "dft", "energy_above_hull_meV_per_atom": 57, "magnetic_order": "none"}, "notes_on_the_results": {"notes": ["The free electrons' plasma energy is 2.48 eV (3.7 along b, 1.8 at 26° from a and 1.3 at 41° from c). The plasmon is given for light polarised in the direction in which the crystal conducts best. With the transitions between bands, the lowest plasmon lies at 1.56 eV, where that polarisation's ε₁ rises through zero and ε₂, with the free electrons' part, is 1.7.", "Up to 8 eV, the mean ε₂ of the transitions between bands has a local peak of 6.1 at 0.9 eV. For light polarised in the direction in which the crystal conducts best, the ε₂ of the transitions between bands is already over 1 at 0.3 eV, the lowest energy that is looked at, so no onset is given. But it falls under 1 higher up. Counting only energies below 5 eV, it stays there longest from 1.96 eV, and that stretch ends at 5.16 eV. It is over 1 at the plasmon, so no clear window, in which it would stay under 1, opens there.", "Between 0.5 and 5 eV, a small sphere of it in water absorbs with its most prominent peak at 1.24 eV, where its cross-section for each volume is 46 μm² per μm³ and ε is −3.5 + 1.1i for the polarisation that absorbs most. The sphere's plasmon needs ε₁ near −3.5 and a small ε₂.", "From 0.57 eV to 0.83 eV the crystal is hyperbolic: ε₁ is negative for one polarisation and positive for another, and in both larger in size than ε₂. The loss matters least at 0.68 eV, where ε is −24 + 4.7i along b and 10 + 4.1i nearly perpendicular to the bc plane. Its lower end is set by the positive ε₁, and just beyond it ε is 5.1 + 5.8i nearly perpendicular to the bc plane. Its upper end is set by the positive ε₁, and just beyond it ε is 13 + 14i at 6° from a."]}, "run_times": {"this_property": ["r²SCAN single point with independent-particle optics (12 atoms, 540 k-points, 69 empty bands): 10 min on 16 vCPUs (AMD EPYC)."]}}